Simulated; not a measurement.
{"formula": "Ag2ZnAlF7", "space_group": "Imma", "property": "elastic stiffness", "method": {"name": "r²SCAN, from the stresses under small strains with the atoms relaxed, at 0 K", "program": "dft", "known_error": "In our tests of r²SCAN on semiconductors and insulators without moments, the bulk modulus was typically 6% from the measured one (167 crystals), and the shear modulus 4%, mostly too high (57)."}, "notes": ["The remaining notes are on the crystal's structure and ground state.", "r²SCAN puts Cu's and Ag's filled d levels too high, so such a compound's gap is typically 1 to 2 eV too narrow, and can close."], "caution": "Some of these results are doubtful; see the notes after them.", "structure": {"cell": {"a": 7.204, "b": 10.119, "c": 7.611}, "sites": [["Ag", "4a", 0, 0, 0], ["Ag", "4c", 0.25, 0.25, 0.25], ["Zn", "4d", 0.25, 0.25, 0.75], ["Al", "4b", 0, 0, 0.5], ["F", "4e", 0, 0.25, 0.8639], ["F", "8h", 0, 0.0868, 0.2893], ["F", "16j", 0.1801, 0.1105, 0.5718]], "relaxed_in": "r²SCAN", "starting_structure": "a calculated one from the Materials Cloud three-dimensional crystals database, as copied in the data set Massive Atomic Diversity"}, "values": {"bulk_modulus_GPa": null, "shear_modulus_GPa": null, "young_modulus_GPa": null, "poisson_ratio": null, "elastically_stable": null, "elastic_constants_GPa": null, "density_g_per_cm3": 5.28}, "ground_state": {"method": "r²SCAN", "program": "dft", "energy_above_hull_meV_per_atom": 1, "magnetic_order": "none"}, "notes_on_the_results": {"notes": ["A strain of about 1% moves atoms by up to 0.18 Å, too far for the stresses to be taken as linear in it, so there are no reliable elastic constants. The crystal is very soft along that motion, or unstable. Atoms of the site F2, counting that element's sites in the structure's order, move furthest, one of them roughly along a, under the strain ε₃ = −1%, ε₆ = +1.5% (x along a and y in the plane of a and b).", "A linear fit to the stresses all the same gives, in GPa, C₁₁ = 136, C₁₂ = 73.3, C₁₃ = 59.4, C₂₂ = 129, C₂₃ = 65.5, C₃₃ = 103, C₄₄ = 34.0, C₅₅ = 25.5, C₆₆ = 18.7 (atoms relaxed under strains of about 1%, x along a and y in the plane of a and b). Hill's mean of those gives a bulk modulus of 83.9 GPa and a shear modulus of 26.3 GPa. These numbers may be far off, and don't count as results."]}, "run_times": {"this_property": ["r²SCAN relaxation in a fixed cell for the elastic constants, 6 runs (22 atoms, 4×4×4 k-mesh): from 13 s (3 steps) to 29 s (7 steps) on 16 vCPUs (AMD EPYC), summing to 2.0 min."]}}